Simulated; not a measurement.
{"formula": "RhPt12In3", "space_group": "P4/mmm", "property": "electric field gradients and quadrupole couplings", "method": {"name": "r²SCAN", "program": "our DFT code", "known_error": "In our tests on 74 crystals, none a known magnet or with a U, 83 quadrupole couplings lay typically 10% from the measured ones, but small ones can be far off, and in four salts with nearly degenerate d orbitals Fe's Mössbauer splittings were mostly 1.6 to 3 times too large."}, "notes": ["The gradients are for atoms at rest. Vzz is the tensor's principal value of largest size. A coupling is the size of eQVzz/h, for the isotope's tabulated quadrupole moment Q (Stone, IAEA, INDC(NDS)-0833, 2021). A site's number counts its element's sites in the structure's order. The gradients are calculated with harder PAW data than usual, which can change the gradients at elements other than Pt by about a tenth.", "Spin–orbit coupling is left out, which can move the gradients at and beside Pt and In. In our tests it moved some heavy elements' by next to nothing, and Bi's in Bi₂Se₃ by over half.", "The gradients are those of the magnetic state, whose order, uneven filling of the orbitals or slight distortion can give a site a gradient or an asymmetry that the structure's symmetry forbids. Where it makes a site's atoms differ, the largest is given. An NQR line leaves out the hyperfine field of that order, which would split it.", "The remaining notes are on the crystal's structure and ground state.", "The magnetic orders were compared without spin–orbit coupling, which is strong on Rh, and can change which is lowest.", "r²SCAN can give a metal moments that are too large, or that the real one lacks, and can choose the wrong order."], "caution": "Some of these results are doubtful; see the notes after them.", "structure": {"cell": {"a": 3.997, "c": 15.909}, "sites": [["Rh", "1a", 0, 0, 0], ["Pt", "1c", 0.5, 0.5, 0], ["Pt", "1d", 0.5, 0.5, 0.5], ["Pt", "2h", 0.5, 0.5, 0.246], ["Pt", "4i", 0, 0.5, 0.1198], ["Pt", "4i", 0, 0.5, 0.3733], ["In", "1b", 0, 0, 0.5], ["In", "2g", 0, 0, 0.2478]], "relaxed_in": "r²SCAN", "starting_structure": "a calculated one from the Alexandria database"}, "values": {"sites": {"Rh": {"Vzz_1e21_V_per_m2": 1.08, "asymmetry": 0.0}, "In1": {"Vzz_1e21_V_per_m2": null}, "In2": {"Vzz_1e21_V_per_m2": -0.26, "asymmetry": 0.0, "isotope": "115In", "quadrupole_coupling_size_MHz": 4.79, "highest_NQR_line_MHz": 0.798}}}, "ground_state": {"method": "r²SCAN", "program": "our DFT code", "energy_above_hull_meV_per_atom": 10, "magnetic_order": "ferromagnetic", "kind_of_order_is_decided_in_this_method": false}, "notes_on_the_results": {"notes": ["In 10²¹ V/m², Vzz comes out as +0.06 (asymmetry 0.00) at In1. That isn't given as a value, since it changes much with the k-points.", "At Pt1, a coarser mesh of k-points changes the gradient by 20%.", "By Löwdin's projections, Pt2's d orbitals hold 9.02 electrons, and dxy + dx²−y² − (dxz + dyz)/2 − dz² is +0.06, with z along the axis of Vzz; Pt3's d orbitals hold 9.04 electrons, and dxy + dx²−y² − (dxz + dyz)/2 − dz² is +0.06, with z along the axis of Vzz; Pt5's d orbitals hold 9.03 electrons, and dxy + dx²−y² − (dxz + dyz)/2 − dz² is +0.05, with z along the axis of Vzz. These counts move charge from anions to cations, so they compare only between sites with like neighbours, and to about 0.03 electron. A positive imbalance makes Vzz more positive, but uneven p orbitals, which aren't counted, often outweigh it.", "The gradient at Pt1, Pt2, Pt3, Pt4 and Pt5 is what is left of large parts that cancel. In our repeats of gradients over 0.3 × 10²¹ V/m² that passed our other checks, our DFT code's and VASP's sizes differed by over a quarter at 3 of 36 sites of Pd and 12 of 55 of Pt.", "At Rh and In2, a coarser mesh of k-points may change the gradient by up to a quarter, or by 0.04 × 10²¹ V/m² where it is small.", "The remaining notes are on the crystal's structure and ground state.", "The magnetic order is undecided, since the lowest states are too close to rank with confidence."]}, "run_times": {"this_property": ["Our DFT code, r²SCAN single point with electric field gradients, 2 runs (16 atoms, spin-polarised, 800 eV cutoff): 2.2 min (324 k-points) and 3.1 min (726 k-points) on 16 vCPUs (Intel Xeon).", "Our DFT code, r²SCAN single point (16 atoms, 1,152 k-points, spin-polarised): 2.0 min on 16 vCPUs (AMD EPYC).", "Together these used 2.0 vCPU-hours."]}}